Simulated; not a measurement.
{"formula": "Li4PaNp3S8", "space_group": "R-3m", "property": "relaxed structure and formation energy", "method": {"name": "r²SCAN", "program": "dft", "known_error": "On compounds of Pa to Cm in our tests, with or without rVV10, it missed over 50 measured formation enthalpies by 0.07 to 0.08 eV per atom and 147 volumes by 2.2% on average."}, "notes": ["A learned potential took the relaxation's first steps, and DFT finished it. No distortion of lower symmetry was looked for, except any that an order of spins or orbitals brings, so the crystal may be unstable against one.", "The values with spin–orbit coupling rest on a further run, with no atom moved and the spins started along c. All the others leave it out. With Pa to Cm we haven't tested the coupling's effect on the formation energy against measurement, and it can differ much between functionals and between programs.", "The hull is built from a list of measured and predicted phases of these elements, in the same method. Most of those were relaxed by a learned potential and then loosely by DFT, which in a few left the potential's cell as it was.", "In our tests the cohesive energies of Th to Cm missed by up to 1 eV per atom.", "The states at the Fermi level are averaged over about 0.1 eV.", "A label such as Li1 counts that element's sites, in the structure's order.", "The formation energy is relative to bcc Li, tetragonal Pa, α-Np and orthorhombic S₈.", "Our list of phases has no other structure of this formula, so none was compared.", "Few compounds of Pa have been made, so a missing competing phase is likelier than usual.", "A partly filled 5f shell has several states in r²SCAN, and a calculation can end in one that is up to 0.1 eV per atom above the lowest, with another gap and another ranking of the magnetic orders.", "The moments on protactinium and neptunium are the spins alone, without the orbital moment, which opposes the spin and is usually as large or larger. The real moments on protactinium and neptunium, and their order, may be quite different, or they may vanish.", "Protactinium and neptunium have no stable isotopes, so this crystal is radioactive.", "r²SCAN puts the filled 5f levels of protactinium and neptunium too high and the empty ones too low, which can close a gap, and then makes its magnetic order unreliable.", "r²SCAN can give a metal moments that are too large, or that the real one lacks, and can choose the wrong order."], "values": {"formation_energy_eV_per_atom": -1.844, "energy_above_hull_meV_per_atom": 42, "cohesive_energy_eV_per_atom": 4.93, "band_gap_eV": 0.0, "states_at_fermi_level_per_eV_per_atom": 0.22, "unenhanced_sommerfeld_coefficient_mJ_per_K2_per_mol_of_atoms": 0.52, "density_g_per_cm3": 5.99, "volume_Å3_per_atom": 21.26, "magnetic_order": "ferromagnetic", "kind_of_order_is_decided_in_this_method": true, "net_moment_μB_per_formula_unit": 14.0, "formation_energy_with_spin_orbit_eV_per_atom": -1.811, "band_gap_with_spin_orbit_eV": 0.0, "states_at_fermi_level_with_spin_orbit_per_eV_per_atom": 0.27, "dimensions_of_bonding": 3, "is_polar": false, "nearest_neighbours_Å": {"Li–S": 2.73, "Pa–S": 2.76, "Np–S": 2.79}, "neighbours": {"Li1": "6 S at 2.79 Å [LiS₆ octahedron, angles 87 to 93°]", "Li2": "6 S (4 at 2.73 and 2 at 2.75 Å) [LiS₆ octahedron]", "Pa": "6 S at 2.76 Å [PaS₆ octahedron]", "Np": "6 S (2 at 2.79 and 4 at 2.81 Å) [NpS₆ octahedron]", "S1": "3 Li at 2.75 Å and 3 Np at 2.79 Å", "S2": "3 Li (2 at 2.73 and 1 at 2.79 Å), 1 Pa at 2.76 Å and 2 Np at 2.81 Å"}, "shortest_distances_of_other_pairs_Å": {"Li–Pa": 3.87, "Li–Np": 3.87, "Li–Li": 3.97, "Pa–Np": 3.97, "Np–Np": 3.97}, "lowest_mixture_of_other_formulas": [{"formula": "Np2S3", "space_group": "Pnma", "share_of_atoms": 0.469, "formation_energy_eV_per_atom": -2.181, "structure_is_from": "the Materials Project"}, {"formula": "Li2S", "space_group": "Fm-3m", "share_of_atoms": 0.375, "formation_energy_eV_per_atom": -1.511, "structure_is_from": "the Materials Project"}, {"formula": "Pa2S3", "space_group": "Pnma", "share_of_atoms": 0.156, "formation_energy_eV_per_atom": -1.901, "structure_is_by_analogy": true}], "energy_above_that_mixture_meV_per_atom": 42}, "structure": {"cell": {"a": 7.942, "c": 18.678}, "sites": [["Li", "3a", 0, 0, 0], ["Li", "9e", 0.5, 0, 0], ["Pa", "3b", 0, 0, 0.5], ["Np", "9d", 0.5, 0, 0.5], ["S", "6c", 0, 0, 0.2521], ["S", "18h", 0.1633, 0.8367, 0.5857]], "relaxed_in": "r²SCAN", "before_relaxation": {"source": "a calculated one from the Alexandria database", "left_out_as_compressed": true, "compared_with": "the relaxed cell, which is over 3% larger"}}, "notes_on_the_results": {"notes": ["Through its 6 S, Li1 shares edges with 6 Li and 6 Np, and corners with 6 Pa. Through its 6 S, Li2 shares edges with 6 Li, 2 Pa and 4 Np, and corners with 6 Np. Through its 6 S, Pa shares edges with 6 Li and 6 Np, and corners with 6 Li. Through its 6 S, Np shares edges with 6 Li, 2 Pa and 4 Np, and corners with 6 Li."]}, "run_times": {"relaxation_and_ground_state": ["The learned potential PET-OMat, first guess at the structure, which DFT may not use (16 atoms): 8 s on 4 vCPUs (AMD EPYC).", "r²SCAN single point (16 atoms, 3×3×3 k-mesh, spin-polarised): 80 s on 4 vCPUs (Intel Xeon).", "r²SCAN single point, 17 runs (spin-polarised, light settings): from 41 s (16 atoms, 256 k-points) to 40 min (32 atoms, 108 k-points) on 16 vCPUs, summing to 1.9 h.", "r²SCAN single point, 2 runs (spin-polarised, light settings): 45 min (64 atoms, 64 k-points) and 59 min (32 atoms, 108 k-points) on 32 vCPUs (Intel Xeon).", "r²SCAN relaxation, 4 runs (16 atoms, spin-polarised): from 66 s (5×5×5 k-mesh, 2 steps) to 6.4 min (9×9×9 k-mesh, 2 steps) on 16 vCPUs (Intel Xeon), summing to 16 min.", "r²SCAN relaxation (32 atoms, 392 k-points, spin-polarised, 4 steps): 17 min on 32 vCPUs (Intel Xeon).", "r²SCAN single point, with its SCF unconverged (64 atoms, 64 k-points, spin-polarised, light settings): 21 min on 16 vCPUs (Intel Xeon).", "r²SCAN relaxation, with its SCF unconverged (32 atoms, 392 k-points, spin-polarised): 7.2 min on 16 vCPUs (Intel Xeon).", "r²SCAN single point with band energies, 2 runs (16 atoms, 784 k-points, spin-polarised): 2.8 min (bands at 22 k-points) and 4.3 min (bands at 91 k-points) on 16 vCPUs (Intel Xeon).", "r²SCAN single point with density of states (16 atoms, 4×4×4 k-mesh, 8×8×8 k-mesh for the density of states, spin-polarised): 6.6 min on 16 vCPUs (Intel Xeon).", "r²SCAN+SOC single point with density of states (16 atoms, 4×4×4 k-mesh, 8×8×8 k-mesh for the density of states): 2.4 min on 16 vCPUs (AMD EPYC).", "Together these used 111 vCPU-hours."]}}